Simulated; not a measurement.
{"formula": "RbBr", "space_group": "Fm-3m", "property": "an insulator's quasiparticle gap, with spin–orbit coupling", "method": {"name": "G₀W₀ with spin–orbit coupling, starting from the crystal as relaxed in r²SCAN+rVV10", "program": "dft", "run_in": "G₀W₀ with spin–orbit coupling", "as_run": ["G₀W₀ from r²SCAN, by the DFT code, on the structure that r²SCAN+rVV10 relaxed in the DFT code, with the screening's full dependence on frequency and without phonons. Each band edge is then moved as spin–orbit coupling moves it in r²SCAN."], "by_quantity": ["band gap, least direct gap: G₀W₀ from r²SCAN, plus r²SCAN's shift by spin–orbit coupling"], "in_general": "One step of many-body perturbation theory corrects the band edges, usually r²SCAN's. With elements beyond Ni, each then moves as spin–orbit coupling moves it in r²SCAN. Excitons and phonons are left out. On 23 heavy-atom crystals it missed measured gaps by 0.2 eV on average and 0.9 at worst, mostly too wide. Beyond those, CsF's was 0.8 too narrow. Copper's filled d levels make gaps about 1 eV too narrow, probably partly because our basis is incomplete. The DFT code calculates the quasiparticle levels, and r²SCAN's with and without the coupling. Our own scripts extrapolate the first in plane waves and k-points, interpolate them onto the crystal's denser bands, and add the coupling's effect.", "caveats": ["No parameter was fitted to measurement, but r²SCAN is G₀W₀'s usual start here because it came nearest to measured gaps in tests, which may have included this crystal."]}, "notes": ["G₀W₀ from r²SCAN, by the DFT code, on the structure that r²SCAN+rVV10 relaxed in the DFT code, with the screening's full dependence on frequency and without phonons. Each band edge is then moved as spin–orbit coupling moves it in r²SCAN."], "structure": {"cell": {"a": 6.847}, "sites": [["Rb", "4a", 0, 0, 0], ["Br", "4b", 0.5, 0.5, 0.5]], "relaxed_in": "r²SCAN+rVV10", "starting_structure": "a measured one from the Crystallography Open Database"}, "values": {"band_gap_by_G₀W₀_plus_r²SCAN's_shift_by_spin–orbit_coupling_in_eV": 7.25, "least_direct_gap_by_G₀W₀_plus_r²SCAN's_shift_by_spin–orbit_coupling_in_eV": 7.25, "excess_of_the_least_direct_gap_over_the_band_gap_by_G₀W₀_plus_r²SCAN's_shift_by_spin–orbit_coupling_in_eV": 0}, "notes_on_the_results": {"notes": ["Band gap in G₀W₀, with spin–orbit coupling: 7.25 eV, direct, at Γ. Without the coupling the band gap is 7.41 eV. The steps and the error that follow are of that gap.", "In r²SCAN without rVV10, G₀W₀'s two edge states lie 4.98 eV apart. With bare exact exchange in place of r²SCAN's exchange and correlation they would lie 11.8 eV apart, so screening takes back 4.4 eV. The quasiparticles' weights Z are 0.82 at the top and 0.87 at the bottom.", "Convergence: 64 k-points, with the screening and the empty bands cut off at 100 eV, give an unconverged 7.07 eV. Extrapolating the mesh, from 27 and 64 points, changes that by −0.01 eV. Extrapolating the basis, by runs with harder PAW files and cutoffs of up to 400 eV on a coarser mesh, and by a remainder that is fitted to higher cutoffs in small cells, changes it by +0.35 eV. The numerical error is about ±0.06 eV, mostly from the basis."], "on_the_method": {"caveats": ["The numerical error is about ±0.06 eV, mostly from the basis."], "uncertainty_of_the_calculation": {"band gap": "0.06 eV"}}}, "run_times": {"this_calculation": ["G₀W₀@r²SCAN quasiparticle energies with their ground state, 6 runs (2 atoms): from 3 s (2×2×2 k-mesh, 190 bands, 100 eV screening cutoff) to 7.5 min (2×2×2 k-mesh, 1,471 bands, 400 eV screening cutoff) on 4 vCPUs (Intel Xeon), summing to 8.5 min.", "r²SCAN+rVV10 single point with band energies (2 atoms, 5×5×5 k-mesh, bands at 7 k-points): 2 s on 4 vCPUs (Intel Xeon).", "r²SCAN single point, 2 runs (2 atoms): 1 s (5×5×5 k-mesh) and 3 s (8×8×8 k-mesh) on 4 vCPUs (Intel Xeon).", "r²SCAN single point with band energies, 2 runs (2 atoms, 5×5×5 k-mesh): 1 s (bands at 2 k-points) and 2 s (bands at 47 k-points) on 4 vCPUs (Intel Xeon).", "r²SCAN+SOC single point with band energies (2 atoms, 5×5×5 k-mesh, with a search for the band edges over many further k-points): 4 s on 4 vCPUs (Intel Xeon).", "Together these used 35 vCPU-minutes."]}}